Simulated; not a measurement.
{"formula": "Sr2MgNi3As4", "space_group": "P-4m2", "property": "electric field gradients and quadrupole couplings", "method": {"name": "r²SCAN", "program": "our DFT code", "known_error": "In our tests on 74 crystals, 83 quadrupole couplings of various elements lay typically 10% from the measured ones, and within 25% four times in five, though small ones can be far off."}, "notes": ["The gradients are for atoms at rest. Vzz is the tensor's principal value of largest size. A coupling is the size of eQVzz/h, for the isotope's tabulated quadrupole moment Q (Stone, IAEA, INDC(NDS)-0833, 2021). A site's number counts its element's sites in the structure's order."], "caution": "Some of these results are doubtful; see the notes after them.", "values": {"sites": {"Sr": {"Vzz_1e21_V_per_m2": 1.68, "asymmetry": 0.55, "isotope": "87Sr", "quadrupole_coupling_size_MHz": 12.4, "highest_NQR_line_MHz": 2.01}, "Mg": {"Vzz_1e21_V_per_m2": 0.05, "asymmetry": 0.0, "isotope": "25Mg", "quadrupole_coupling_size_MHz": 0.244, "highest_NQR_line_MHz": 0.073}, "Ni1": {"Vzz_1e21_V_per_m2": 1.65, "asymmetry": 0.0, "isotope": "61Ni", "quadrupole_coupling_size_MHz": 6.47, "highest_NQR_line_MHz": 3.23}, "Ni2": {"Vzz_1e21_V_per_m2": -2.41, "asymmetry": 0.12, "isotope": "61Ni", "quadrupole_coupling_size_MHz": 9.43, "highest_NQR_line_MHz": 4.72}, "As1": {"Vzz_1e21_V_per_m2": -14.5, "asymmetry": 0.0, "Vzz_axis": "along c", "isotope": "75As", "quadrupole_coupling_size_MHz": 109, "highest_NQR_line_MHz": 54.5}, "As2": {"Vzz_1e21_V_per_m2": -14.7, "asymmetry": 0.0, "Vzz_axis": "along c", "isotope": "75As", "quadrupole_coupling_size_MHz": 110, "highest_NQR_line_MHz": 55.2}, "As3": {"Vzz_1e21_V_per_m2": -6.74, "asymmetry": 0.16, "Vzz_axis": "at right angles to c", "isotope": "75As", "quadrupole_coupling_size_MHz": 50.7, "highest_NQR_line_MHz": 25.5}}}, "structure": {"cell": {"a": 4.266, "c": 10.111}, "sites": [["Sr", "2g", 0, 0.5, 0.2633], ["Mg", "1a", 0, 0, 0], ["Ni", "1b", 0.5, 0.5, 0], ["Ni", "2g", 0, 0.5, 0.6087], ["As", "1c", 0.5, 0.5, 0.5], ["As", "1d", 0, 0, 0.5], ["As", "2g", 0, 0.5, 0.8533]], "relaxed_in": "r²SCAN", "starting_structure": "a calculated one from the Alexandria database"}, "ground_state": {"method": "r²SCAN", "program": "our DFT code", "energy_above_hull_meV_per_atom": 80, "magnetic_order": "none"}, "notes_on_the_results": {"notes": ["By Löwdin's projections, As1's p orbital along the axis of Vzz holds 1.37 electrons, and the two across it 1.13 each on average; As2's p orbital along the axis of Vzz holds 1.37 electrons, and the two across it 1.13 each on average; As3's p orbital along the axis of Vzz holds 1.48 electrons, and the two across it 1.38 each on average. These counts move charge from anions to cations, so they compare only between sites with like neighbours, and to about 0.03 electron. In our tests such counts followed large changes of a gradient, but not always those of about 10%.", "The gradient at Ni1 and Ni2 is less sure than the known error says. In our repeats of gradients over 0.3 × 10²¹ V/m² that passed our other checks, our DFT code's and VASP's sizes differed by over a quarter at 17 of 48 sites of Ni and 12 of 44 of Ir, against 4% of all others.", "At Sr, Mg, Ni1 and Ni2, a coarser mesh of k-points may change the gradient by up to a quarter, or by 0.04 × 10²¹ V/m² where it is small."]}, "run_times": {"this_property": ["Our DFT code, r²SCAN single point with electric field gradients (10 atoms, 2,250 k-points): 47 s on 16 vCPUs (AMD EPYC).", "Our DFT code, r²SCAN single point with electric field gradients (10 atoms, 1,024 k-points): 75 s on 4 vCPUs (AMD EPYC).", "Our DFT code, r²SCAN single point (10 atoms, 486 k-points): 53 s on 4 vCPUs (AMD EPYC).", "Together these used 21 vCPU-minutes."]}}